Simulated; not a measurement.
{"formula": "Cs5AsP4Se12", "space_group": "P4_2/m", "property": "orbital make-up of the electronic states", "method": {"name": "r²SCAN+rVV10, with Löwdin's projections of the states", "program": "our DFT code", "known_error": "In our tests on 61 crystals, our DFT code and VASP agreed within 0.05 eV on a centre and 1 point on a share nine times in ten, but another choice of orbitals often changes a share by 10 to 60% of itself, and typically moves a centre by 0.1 eV, or by 0.3 for an early metal's d and 0.7 for a metal's p."}, "notes": ["Our DFT code projects the states on free atoms' orbitals, made orthogonal by Löwdin's method, and our own script averages over energy, so counts and shares are approximate.", "A shell's centre is the mean energy of the middle 80% of its filled states, over all its element's atoms, and its marks are the means around their 10% and 90% points. Its count includes its share of the bonds, so a formally empty shell has one too.", "Energies are from the valence-band top, and states are counted down to −17 eV. A shell may have gaps between its marks, so its centre is a mean and needn't be a level. Weight in a distant band can pull a mark far out, and the centre too.", "The shares of the highest filled and the lowest empty state are means over any states that are degenerate with them. Those within 0.3 eV can differ, since a flatter band nearby can outweigh that state.", "The rest of the states lies in shells that aren't named, such as most elements' outer s, or in no orbital, as between the atoms. Most metals' empty p shells aren't projected on, so their neighbours' counts and shares take in part of that weight.", "The empty d shell of Cs isn't projected on, so the other atoms' shares take in part of that weight.", "These states are calculated without spin–orbit coupling, which would split Cs 5p and Se 4p.", "The remaining notes are on the crystal's structure and ground state.", "The gap in r²SCAN+rVV10 is typically 20 to 30% too narrow, by our tests."], "values": {"filled_shells": {"Cs 5p": {"electrons_per_atom": 6.0, "centre_eV": -8.06, "lower_mark_eV": -8.5, "upper_mark_eV": -7.8}, "As 4s": {"electrons_per_atom": 2.0, "centre_eV": -9.92, "lower_mark_eV": -14.0, "upper_mark_eV": -1.2}, "As 4p": {"electrons_per_atom": 2.7, "centre_eV": null, "lower_mark_eV": null, "upper_mark_eV": -2.8}, "P 3p": {"electrons_per_atom": 3.0, "centre_eV": null, "lower_mark_eV": null, "upper_mark_eV": -3.0}, "Se 4p": {"electrons_per_atom": 4.6, "centre_eV": -2.09, "lower_mark_eV": -5.8, "upper_mark_eV": -0.6}}, "shares_within_0.3_eV_of_the_valence_band_top_percent": {"Se 4p": 90, "As 4s": 4, "P 3p": 2, "the rest": 4}, "shares_within_0.3_eV_of_the_conduction_band_bottom_percent": {"Se 4p": 46, "As 4p": 20, "P 3p": 8, "the rest": 26}, "shares_of_the_highest_filled_state_percent": {"Se 4p": 98, "the rest": 1}, "shares_of_the_lowest_empty_state_percent": {"Se 4p": 47, "As 4p": 21, "P 3p": 8, "the rest": 25}}, "structure": {"cell": {"a": 13.827, "c": 7.556}, "sites": [["Cs", "2a", 0, 0, 0], ["Cs", "4j", 0.3222, 0.341, 0], ["Cs", "4j", 0.3236, 0.9689, 0], ["As", "2c", 0, 0.5, 0], ["P", "4j", 0.1155, 0.7452, 0], ["P", "4j", 0.2039, 0.6066, 0], ["Se", "4j", 0.0349, 0.3091, 0], ["Se", "4j", 0.3555, 0.6331, 0], ["Se", "8k", 0.1485, 0.5263, 0.2332], ["Se", "8k", 0.1526, 0.8206, 0.2418]], "relaxed_in": "r²SCAN+rVV10", "starting_structure": "a measured one from the Crystallography Open Database"}, "ground_state": {"method": "r²SCAN+rVV10", "program": "our DFT code", "energy_above_hull_meV_per_atom": 0, "magnetic_order": "none"}, "notes_on_the_results": {"notes": ["Part of As 4p lies far down, among the s bands, which pull its lower mark down to −10.6 eV, and can pull its centre too, which comes out at −4.31 eV, so neither is given as a value.", "Part of P 3p lies far down, among the s bands, which pull its lower mark down to −13.1 eV, and can pull its centre too, which comes out at −6.48 eV, so neither is given as a value.", "The highest energy at which Cs 5p holds most of the states is −7.63 eV, and the next band begins 2.00 eV above that."]}, "run_times": {"this_property": ["Our DFT code, r²SCAN+rVV10 single point with density of states (44 atoms, 36 k-points, 128-point k-mesh for the density of states): 7.0 min on 16 vCPUs (Intel Xeon)."]}}